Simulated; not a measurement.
{"material": "TaAl₃ on Ge(001)", "family": "metallic compounds on silicon and germanium", "design": {"semiconductor": "Ge", "face": "(001)", "contact": "TaAl3"}, "name": "TaAl₃ on Ge(001)", "semiconductor": "Ge", "semiconductor_face": "(001)", "contact": "TaAl3", "contact_structure": "relaxed from COD 4312726", "contact_space_group": "I4/mmm", "spin": "none, so any magnetic order is left out", "terminating_element": null, "segregated_element": null, "method": "Periodic cells of alternating semiconductor and contact, each with two interfaces and its own orientation of the contact, which takes the strain. The learned potential PET-MAD chose each cell's endings and arrangement. Our DFT code then relaxed all but the semiconductor's middle in r²SCAN (PAW, 480 eV). A barrier joins r²SCAN's Fermi level to the bulk's HSE06 band edges through the electrostatic potential in that middle, with spin–orbit coupling in the valence edge. It and the interface energy are means of the cell's two interfaces. The interface energy is against the bulk semiconductor and the strained contact, whose strain energy is the learned potential's, at the chemical potentials given, which are in the middle of any range that is left free, and against the pure element for any added atoms. That with no reservoir has each cell at the potentials that favour it least, of those that the two crystals allow. A relaxation has settled once its forces are under 0.12 eV/Å and the next step promises under 0.03 eV, or once they are under 0.35 eV/Å and two steps have gained under 0.03 eV.", "check_against_measurements": {"summary": "This method failed its comparison with measurements on such contacts. Against published barriers of 12 compound contacts on Si and Ge, half of them sputtered nitrides and most with one reading, it was 0.30 eV off (root mean square). The difference between two contacts was 0.36 eV off, which is worse than the 0.26 eV of predicting none, and had the right sign in only 7 of 18 pairs that differ by 0.2 eV or more. Three of the nitrides, including the worst miss, had an amorphous layer at the interface, which the calculation lacks, but it fails without them too. SiGe and interface energies are unchecked. So these values are this method's, and aren't known to be a real contact's.", "properties": {}}, "known_limit": "In the comparison with measurements, six of the seven contacts on Ge whose electron barriers were calculated under 0.35 eV measure 0.49 to 0.60 eV. So a low calculated electron barrier on Ge, or a high one for holes, is probably not a real contact's.", "notes": ["every interface is clean and at 0 K; the search lets the outer 3 to 4 Å of each crystal mix, which for a reactive metal can take up most or all of the contact, as that may be only 11 Å thick", "the search is short and can miss the lowest arrangement, and the barriers have no image lowering or band bending", "the k-mesh is shifted to leave out the zone's centre, so states at a band's very edge aren't sampled; a negative barrier means that the Fermi level lies in the band, and its size is rough", "VASP supplied the band edges' small steps from the k-mesh to the true extrema, and the spin–orbit shift"], "caution": "Some of these results are doubtful; see the notes after them.", "electron_barrier_eV": 0.57, "hole_barrier_eV": 0.08, "hse06_band_gap_eV": 0.65, "interface_energy_J_per_m2": 1.16, "interface_energy_with_no_reservoir_J_per_m2": 1.29, "values_are": "means over the cells", "cells_without_a_result": 0, "barrier_standard_error_eV": 0.08, "barrier_standard_error_is": "from these cells' scatter", "chemical_potentials_against_the_elements_eV": {"Ge": 0.0, "Ta": -0.74, "Al": -0.25}, "cells": [{"contact_face": "(001)", "contact_strains_percent": [4.6, 4.6], "area_angstrom2": 64.4, "formula": "Al44Ge60Ta12", "electron_barrier_eV": 0.34, "hole_barrier_eV": 0.32, "interface_energy_J_per_m2": 0.89, "k_mesh": [4, 4, 1], "largest_force_eV_per_angstrom": 0.101, "relaxation_settled": true, "thickest_mixed_layer_angstrom": 0.0, "contact_atoms": 56, "contact_atoms_over_3.6_angstrom_from_the_semiconductors": 40, "structure_from_the_learned_potential": {"lattice_angstrom": [[8.027, 0.0, 0.0], [0.0, 8.027, 0.0], [-2.031, -2.025, 35.94]], "species": ["Al", "Al", "Al", "Al", "Ta", "Ta", "Ta", "Ta", "Al", "Al", "Al", "Al", "Al", "Al", "Al", "Al", "Ge", "Ge", "Ge", "Ge", "Ge", "Ge", "Ge", "Ge", "Ge", "Ge", "Ge", "Ge", "Ge", "Ge", "Ge", "Ge", "Ge", "Ge", "Ge", "Ge", "Ge", "Ge", "Ge", "Ge", "Ge", "Ge", "Ge", "Ge", "Ge", "Ge", "Ge", "Ge", "Ge", "Ge", "Ge", "Ge", "Ge", "Ge", "Ge", "Ge", "Ge", "Ge", "Ge", "Ge", "Ge", "Ge", "Ge", "Ge", "Ge", "Ge", "Ge", "Ge", "Ge", "Ge", "Ge", "Ge", "Ge", "Ge", "Ge", "Ge", "Al", "Al", "Al", "Al", "Al", "Al", "Al", "Al", "Ta", "Ta", "Ta", "Ta", "Al", "Al", "Al", "Al", "Al", "Al", "Al", "Al", "Al", "Al", "Al", "Al", "Ta", "Ta", "Ta", "Ta", "Al", "Al", "Al", "Al", "Al", "Al", "Al", "Al", "Al", "Al", "Al", "Al"], "cartesian_positions_angstrom": [[6.033, 2.019, -13.881], [6.033, 6.032, -13.881], [2.02, 2.019, -13.881], [2.02, 6.032, -13.881], [8.038, 8.04, -13.745], [4.025, 8.04, -13.745], [4.025, 4.027, -13.745], [8.038, 4.027, -13.745], [6.033, 8.037, -11.889], [6.033, 4.024, -11.889], [2.02, 8.037, -11.889], [2.02, 4.024, -11.889], [8.035, 2.018, -11.705], [4.021, 2.018, -11.705], [4.021, 6.031, -11.705], [8.035, 6.031, -11.705], [2.013, 2.014, -10.062], [6.026, 6.027, -10.062], [6.026, 2.014, -10.062], [2.013, 6.027, -10.062], [2.015, 4.021, -8.548], [6.028, 4.021, -8.548], [6.028, 8.034, -8.548], [2.015, 8.034, -8.548], [8.034, 4.018, -7.112], [4.02, 4.018, -7.112], [4.02, 8.03, -7.112], [8.034, 8.03, -7.112], [4.015, 6.024, -5.687], [4.015, 2.01, -5.687], [0.001, 6.024, -5.687], [0.001, 2.01, -5.687], [6.02, 2.007, -4.257], [6.02, 6.02, -4.257], [2.007, 2.007, -4.257], [2.007, 6.02, -4.257], [6.02, 4.013, -2.838], [6.02, 8.027, -2.838], [2.007, 4.013, -2.838], [2.007, 8.027, -2.838], [0.0, 0.0, -1.419], [0.0, 4.013, -1.419], [4.013, 0.0, -1.419], [4.013, 4.013, -1.419], [0.0, 2.007, 0.0], [0.0, 6.02, 0.0], [4.013, 2.007, 0.0], [4.013, 6.02, 0.0], [2.007, 6.02, 1.419], [2.007, 2.007, 1.419], [6.02, 6.02, 1.419], [6.02, 2.007, 1.419], [2.007, 8.027, 2.838], [2.007, 4.013, 2.838], [6.02, 8.027, 2.838], [6.02, 4.013, 2.838], [4.013, 4.013, 4.257], [4.013, 0.0, 4.257], [8.027, 4.013, 4.257], [8.027, 0.0, 4.257], [4.009, 6.02, 5.687], [4.009, 2.006, 5.688], [8.023, 6.02, 5.688], [8.023, 2.006, 5.688], [2.002, 6.015, 7.111], [6.015, 6.015, 7.111], [6.015, 2.001, 7.111], [2.002, 2.001, 7.111], [2.0, 4.008, 8.546], [2.0, 8.021, 8.547], [6.013, 4.008, 8.546], [6.013, 8.021, 8.546], [4.005, 4.009, 10.062], [8.018, 4.009, 10.062], [4.005, 8.022, 10.062], [8.018, 8.022, 10.062], [8.015, 2.001, 11.708], [8.015, 6.014, 11.708], [4.002, 6.014, 11.708], [4.002, 2.001, 11.708], [6.009, 4.005, 11.897], [6.009, 8.019, 11.897], [1.996, 8.019, 11.897], [1.996, 4.005, 11.897], [6.009, 2.001, 13.753], [6.009, 6.015, 13.753], [1.996, 6.015, 13.753], [1.996, 2.001, 13.753], [4.004, 4.007, 13.887], [8.017, 8.021, 13.887], [8.017, 4.007, 13.887], [4.004, 8.021, 13.887], [-0.011, 2.002, 15.904], [-0.011, 6.016, 15.904], [4.003, 2.002, 15.904], [4.003, 6.016, 15.904], [6.008, 8.02, 15.91], [6.008, 4.007, 15.91], [1.994, 8.02, 15.91], [1.994, 4.007, 15.91], [4.0, 4.008, 17.974], [4.0, 8.021, 17.974], [8.013, 4.008, 17.974], [8.013, 8.021, 17.974], [6.008, 2.001, 17.975], [6.008, 6.014, 17.975], [1.995, 2.001, 17.975], [1.995, 6.014, 17.975], [6.009, 4.011, 20.038], [6.009, 8.024, 20.038], [1.996, 4.011, 20.038], [1.996, 8.024, 20.038], [4.001, 2.001, 20.036], [4.001, 6.014, 20.036], [8.014, 2.001, 20.036], [8.014, 6.014, 20.036]]}, "structure_relaxed_in_r2scan": {"lattice_angstrom": [[8.027, 0.0, 0.0], [0.0, 8.027, 0.0], [-2.025, -2.026, 35.998]], "species": ["Al", "Al", "Al", "Al", "Ta", "Ta", "Ta", "Ta", "Al", "Al", "Al", "Al", "Al", "Al", "Al", "Al", "Ge", "Ge", "Ge", "Ge", "Ge", "Ge", "Ge", "Ge", "Ge", "Ge", "Ge", "Ge", "Ge", "Ge", "Ge", "Ge", "Ge", "Ge", "Ge", "Ge", "Ge", "Ge", "Ge", "Ge", "Ge", "Ge", "Ge", "Ge", "Ge", "Ge", "Ge", "Ge", "Ge", "Ge", "Ge", "Ge", "Ge", "Ge", "Ge", "Ge", "Ge", "Ge", "Ge", "Ge", "Ge", "Ge", "Ge", "Ge", "Ge", "Ge", "Ge", "Ge", "Ge", "Ge", "Ge", "Ge", "Ge", "Ge", "Ge", "Ge", "Al", "Al", "Al", "Al", "Al", "Al", "Al", "Al", "Ta", "Ta", "Ta", "Ta", "Al", "Al", "Al", "Al", "Al", "Al", "Al", "Al", "Al", "Al", "Al", "Al", "Ta", "Ta", "Ta", "Ta", "Al", "Al", "Al", "Al", "Al", "Al", "Al", "Al", "Al", "Al", "Al", "Al"], "cartesian_positions_angstrom": [[6.028, 2.018, -13.912], [6.028, 6.031, -13.912], [2.015, 2.018, -13.912], [2.015, 6.031, -13.912], [8.035, 8.037, -13.808], [4.022, 8.037, -13.808], [4.022, 4.024, -13.808], [8.035, 4.024, -13.808], [6.028, 8.037, -11.914], [6.028, 4.024, -11.914], [2.014, 8.037, -11.914], [2.014, 4.024, -11.914], [8.033, 2.017, -11.7], [4.02, 2.017, -11.7], [4.02, 6.03, -11.7], [8.033, 6.03, -11.7], [2.011, 2.014, -10.076], [6.024, 6.028, -10.076], [6.024, 2.014, -10.076], [2.011, 6.028, -10.076], [2.01, 4.02, -8.524], [6.024, 4.02, -8.524], [6.023, 8.033, -8.524], [2.01, 8.033, -8.524], [8.03, 4.017, -7.094], [4.016, 4.017, -7.094], [4.016, 8.03, -7.094], [8.03, 8.03, -7.094], [4.014, 6.023, -5.683], [4.014, 2.009, -5.683], [0.0, 6.023, -5.683], [0.0, 2.009, -5.683], [6.02, 2.007, -4.257], [6.02, 6.02, -4.257], [2.007, 2.007, -4.257], [2.007, 6.02, -4.257], [6.02, 4.013, -2.838], [6.02, 8.027, -2.838], [2.007, 4.013, -2.838], [2.007, 8.027, -2.838], [0.0, 0.0, -1.419], [0.0, 4.013, -1.419], [4.013, 0.0, -1.419], [4.013, 4.013, -1.419], [0.0, 2.007, 0.0], [0.0, 6.02, 0.0], [4.013, 2.007, 0.0], [4.013, 6.02, 0.0], [2.007, 6.02, 1.419], [2.007, 2.007, 1.419], [6.02, 6.02, 1.419], [6.02, 2.007, 1.419], [2.007, 8.027, 2.838], [2.007, 4.013, 2.838], [6.02, 8.027, 2.838], [6.02, 4.013, 2.838], [4.013, 4.013, 4.257], [4.013, 0.0, 4.257], [8.027, 4.013, 4.257], [8.027, 0.0, 4.257], [4.011, 6.02, 5.682], [4.011, 2.006, 5.682], [8.025, 6.02, 5.682], [8.025, 2.006, 5.682], [2.004, 6.017, 7.093], [6.017, 6.017, 7.093], [6.017, 2.003, 7.093], [2.004, 2.003, 7.094], [2.002, 4.01, 8.521], [2.002, 8.023, 8.521], [6.015, 4.01, 8.521], [6.015, 8.023, 8.521], [4.007, 4.008, 10.069], [8.021, 4.008, 10.069], [4.007, 8.021, 10.069], [8.02, 8.021, 10.069], [8.018, 2.001, 11.692], [8.018, 6.014, 11.692], [4.004, 6.014, 11.692], [4.004, 2.001, 11.692], [6.011, 4.007, 11.906], [6.011, 8.02, 11.906], [1.998, 8.02, 11.906], [1.998, 4.007, 11.906], [6.01, 2.0, 13.798], [6.01, 6.013, 13.798], [1.997, 6.013, 13.798], [1.997, 2.0, 13.798], [4.004, 4.007, 13.901], [8.017, 8.02, 13.901], [8.017, 4.007, 13.901], [4.004, 8.02, 13.901], [-0.01, 2.0, 15.909], [-0.01, 6.014, 15.909], [4.004, 2.0, 15.909], [4.004, 6.014, 15.909], [6.011, 8.02, 15.905], [6.011, 4.007, 15.905], [1.997, 8.02, 15.905], [1.997, 4.007, 15.905], [4.004, 4.007, 17.992], [4.004, 8.021, 17.992], [8.018, 4.007, 17.992], [8.018, 8.021, 17.992], [6.011, 2.0, 17.992], [6.011, 6.013, 17.992], [1.997, 2.0, 17.992], [1.997, 6.013, 17.992], [6.009, 4.005, 20.075], [6.009, 8.019, 20.075], [1.996, 4.005, 20.075], [1.996, 8.019, 20.075], [4.003, 1.999, 20.079], [4.003, 6.012, 20.079], [8.016, 1.999, 20.079], [8.016, 6.012, 20.079]]}}, {"contact_face": "(100)", "contact_strains_percent": [4.6, -5.6], "area_angstrom2": 64.4, "formula": "Al43Ge64Ta14", "electron_barrier_eV": 0.6, "hole_barrier_eV": 0.06, "interface_energy_J_per_m2": 1.09, "rough_electron_barriers_at_the_semiconductors_upper_and_lower_faces_from_the_field_in_its_middle_eV": [0.48, 0.72], "k_mesh": [4, 4, 1], "largest_force_eV_per_angstrom": 0.069, "relaxation_settled": true, "thickest_mixed_layer_angstrom": 0.0, "contact_atoms": 57, "contact_atoms_over_3.6_angstrom_from_the_semiconductors": 40, "structure_from_the_learned_potential": {"lattice_angstrom": [[8.027, 0.0, 0.0], [0.0, 8.027, 0.0], [-0.024, 1.998, 36.82]], "species": ["Al", "Al", "Al", "Al", "Al", "Al", "Ta", "Ta", "Ta", "Ta", "Al", "Al", "Al", "Al", "Al", "Al", "Ge", "Ge", "Ge", "Ge", "Ge", "Ge", "Ge", "Ge", "Ge", "Ge", "Ge", "Ge", "Ge", "Ge", "Ge", "Ge", "Ge", "Ge", "Ge", "Ge", "Ge", "Ge", "Ge", "Ge", "Ge", "Ge", "Ge", "Ge", "Ge", "Ge", "Ge", "Ge", "Ge", "Ge", "Ge", "Ge", "Ge", "Ge", "Ge", "Ge", "Ge", "Ge", "Ge", "Ge", "Ge", "Ge", "Ge", "Ge", "Ge", "Ge", "Ge", "Ge", "Ge", "Ge", "Ge", "Ge", "Ge", "Ge", "Ge", "Ge", "Al", "Ge", "Ge", "Ge", "Ge", "Al", "Al", "Al", "Al", "Ta", "Ta", "Al", "Al", "Ta", "Ta", "Al", "Al", "Al", "Al", "Al", "Al", "Al", "Al", "Ta", "Ta", "Al", "Al", "Al", "Al", "Al", "Al", "Ta", "Ta", "Al", "Al", "Al", "Al", "Al", "Al", "Ta", "Ta", "Al", "Al", "Al", "Al"], "cartesian_positions_angstrom": [[6.034, 0.012, -15.227], [2.021, 0.012, -15.228], [8.038, 6.01, -15.231], [4.024, 6.01, -15.231], [8.039, 2.038, -15.231], [4.026, 2.038, -15.231], [6.033, 4.023, -15.201], [2.02, 4.023, -15.2], [8.039, 0.01, -13.357], [4.026, 0.01, -13.358], [6.03, 6.054, -13.34], [2.017, 6.055, -13.34], [6.03, 1.994, -13.336], [2.017, 1.993, -13.336], [4.023, 4.024, -13.066], [8.037, 4.024, -13.066], [4.022, 6.179, -11.459], [8.035, 6.179, -11.459], [8.034, 1.87, -11.458], [4.021, 1.87, -11.458], [2.015, 6.009, -9.973], [6.029, 6.009, -9.973], [2.015, 2.029, -9.97], [6.028, 2.029, -9.97], [2.013, 8.032, -8.547], [6.026, 8.032, -8.547], [2.013, 4.02, -8.53], [6.027, 4.02, -8.53], [4.019, 8.03, -7.12], [8.032, 0.003, -7.12], [4.019, 4.017, -7.106], [8.032, 4.017, -7.106], [4.014, 6.028, -5.683], [4.014, 2.006, -5.683], [0.001, 6.028, -5.683], [0.001, 2.006, -5.683], [6.02, 2.007, -4.257], [6.02, 6.02, -4.257], [2.007, 2.007, -4.257], [2.007, 6.02, -4.257], [6.02, 4.013, -2.838], [6.02, 8.027, -2.838], [2.007, 4.013, -2.838], [2.007, 8.027, -2.838], [0.0, 0.0, -1.419], [0.0, 4.013, -1.419], [4.013, 0.0, -1.419], [4.013, 4.013, -1.419], [0.0, 2.007, 0.0], [0.0, 6.02, 0.0], [4.013, 2.007, 0.0], [4.013, 6.02, 0.0], [2.007, 6.02, 1.419], [2.007, 2.007, 1.419], [6.02, 6.02, 1.419], [6.02, 2.007, 1.419], [2.007, 8.027, 2.838], [2.007, 4.013, 2.838], [6.02, 8.027, 2.838], [6.02, 4.013, 2.838], [4.013, 4.013, 4.257], [4.013, 0.0, 4.257], [8.027, 4.013, 4.257], [8.027, 0.0, 4.257], [4.052, 6.02, 5.675], [4.03, 2.006, 5.699], [7.981, 6.02, 5.675], [8.004, 2.006, 5.699], [2.002, 6.017, 7.025], [2.003, 2.003, 7.108], [6.015, 6.013, 7.156], [6.015, 2.001, 7.156], [2.0, 4.097, 8.54], [2.001, 7.936, 8.541], [6.015, 8.016, 8.59], [6.012, 4.01, 8.592], [2.001, 2.006, 10.132], [4.024, 0.024, 10.12], [8.0, 3.986, 10.121], [8.003, 0.025, 10.121], [4.02, 3.987, 10.122], [8.015, 6.02, 11.792], [4.011, 6.02, 11.794], [6.013, 0.05, 12.025], [6.012, 3.967, 12.027], [3.942, 2.008, 12.022], [0.056, 2.008, 12.023], [1.998, 4.037, 12.127], [1.999, 8.008, 12.128], [6.012, 6.021, 13.872], [1.997, 6.021, 13.918], [6.013, 2.01, 13.9], [4.009, 4.029, 13.931], [8.011, 4.029, 13.932], [8.011, 8.017, 13.933], [4.011, 8.017, 13.933], [2.0, 2.011, 13.965], [6.01, 8.03, 15.832], [1.997, 8.03, 15.845], [4.011, 2.008, 15.846], [8.009, 2.008, 15.847], [6.01, 4.016, 15.834], [1.997, 4.016, 15.847], [4.011, 6.024, 15.821], [8.012, 6.024, 15.822], [4.003, 4.016, 17.762], [8.016, 4.016, 17.762], [1.996, 6.021, 17.757], [6.009, 6.021, 17.756], [4.003, 0.002, 17.764], [8.016, 0.003, 17.764], [1.998, 2.011, 17.765], [6.011, 2.01, 17.763], [1.996, 8.027, 19.682], [6.009, 8.028, 19.682], [8.015, 2.008, 19.673], [4.003, 2.008, 19.673], [1.996, 4.018, 19.684], [6.009, 4.018, 19.684], [8.018, 6.024, 19.7], [4.004, 6.024, 19.7]]}, "structure_relaxed_in_r2scan": {"lattice_angstrom": [[8.027, 0.0, 0.0], [0.0, 8.027, 0.0], [-0.017, 1.999, 36.837]], "species": ["Al", "Al", "Al", "Al", "Al", "Al", "Ta", "Ta", "Ta", "Ta", "Al", "Al", "Al", "Al", "Al", "Al", "Ge", "Ge", "Ge", "Ge", "Ge", "Ge", "Ge", "Ge", "Ge", "Ge", "Ge", "Ge", "Ge", "Ge", "Ge", "Ge", "Ge", "Ge", "Ge", "Ge", "Ge", "Ge", "Ge", "Ge", "Ge", "Ge", "Ge", "Ge", "Ge", "Ge", "Ge", "Ge", "Ge", "Ge", "Ge", "Ge", "Ge", "Ge", "Ge", "Ge", "Ge", "Ge", "Ge", "Ge", "Ge", "Ge", "Ge", "Ge", "Ge", "Ge", "Ge", "Ge", "Ge", "Ge", "Ge", "Ge", "Ge", "Ge", "Ge", "Ge", "Al", "Ge", "Ge", "Ge", "Ge", "Al", "Al", "Al", "Al", "Ta", "Ta", "Al", "Al", "Ta", "Ta", "Al", "Al", "Al", "Al", "Al", "Al", "Al", "Al", "Ta", "Ta", "Al", "Al", "Al", "Al", "Al", "Al", "Ta", "Ta", "Al", "Al", "Al", "Al", "Al", "Al", "Ta", "Ta", "Al", "Al", "Al", "Al"], "cartesian_positions_angstrom": [[6.026, 0.01, -15.23], [2.013, 0.01, -15.229], [8.033, 6.007, -15.244], [4.019, 6.007, -15.244], [8.033, 2.039, -15.244], [4.019, 2.039, -15.244], [6.026, 4.022, -15.199], [2.013, 4.022, -15.198], [8.031, 0.009, -13.356], [4.02, 0.009, -13.356], [6.026, 6.053, -13.354], [2.012, 6.053, -13.354], [6.026, 1.992, -13.353], [2.012, 1.992, -13.353], [4.018, 4.023, -13.047], [8.032, 4.023, -13.047], [4.017, 6.17, -11.475], [8.031, 6.17, -11.475], [8.031, 1.876, -11.475], [4.017, 1.876, -11.475], [2.01, 6.014, -9.965], [6.024, 6.014, -9.965], [2.01, 2.023, -9.964], [6.024, 2.023, -9.965], [2.009, 8.031, -8.546], [6.022, 8.031, -8.546], [2.009, 4.018, -8.536], [6.022, 4.018, -8.537], [4.015, 8.03, -7.118], [8.028, 0.003, -7.118], [4.015, 4.016, -7.112], [8.029, 4.016, -7.112], [4.014, 6.024, -5.686], [4.014, 2.008, -5.686], [0.001, 6.024, -5.686], [0.001, 2.008, -5.686], [6.02, 2.007, -4.257], [6.02, 6.02, -4.257], [2.007, 2.007, -4.257], [2.007, 6.02, -4.257], [6.02, 4.013, -2.838], [6.02, 8.027, -2.838], [2.007, 4.013, -2.838], [2.007, 8.027, -2.838], [0.0, 0.0, -1.419], [0.0, 4.013, -1.419], [4.013, 0.0, -1.419], [4.013, 4.013, -1.419], [0.0, 2.007, 0.0], [0.0, 6.02, 0.0], [4.013, 2.007, 0.0], [4.013, 6.02, 0.0], [2.007, 6.02, 1.419], [2.007, 2.007, 1.419], [6.02, 6.02, 1.419], [6.02, 2.007, 1.419], [2.007, 8.027, 2.838], [2.007, 4.013, 2.838], [6.02, 8.027, 2.838], [6.02, 4.013, 2.838], [4.013, 4.013, 4.257], [4.013, 0.0, 4.257], [8.027, 4.013, 4.257], [8.027, 0.0, 4.257], [4.061, 6.02, 5.671], [4.028, 2.006, 5.695], [7.973, 6.02, 5.671], [8.006, 2.006, 5.695], [2.003, 6.02, 6.999], [2.003, 2.006, 7.118], [6.016, 6.02, 7.168], [6.017, 2.006, 7.144], [2.001, 4.123, 8.525], [2.001, 7.917, 8.526], [6.014, 8.039, 8.58], [6.014, 4.0, 8.58], [1.997, 2.007, 10.141], [3.998, 0.02, 10.133], [8.027, 3.995, 10.133], [8.027, 0.02, 10.134], [3.997, 3.994, 10.133], [8.023, 6.021, 11.785], [3.999, 6.021, 11.784], [6.01, 0.06, 12.071], [6.01, 3.955, 12.07], [3.938, 2.008, 12.055], [0.056, 2.008, 12.056], [1.997, 4.031, 12.152], [1.997, 8.011, 12.152], [6.01, 6.021, 13.875], [1.997, 6.021, 13.932], [6.01, 2.008, 13.915], [4.013, 4.024, 13.939], [8.006, 4.024, 13.939], [8.006, 8.018, 13.94], [4.013, 8.018, 13.94], [1.996, 2.009, 13.984], [6.009, 8.03, 15.847], [1.996, 8.028, 15.857], [4.01, 2.008, 15.882], [8.009, 2.008, 15.882], [6.009, 4.012, 15.847], [1.996, 4.015, 15.857], [4.01, 6.022, 15.841], [8.009, 6.022, 15.841], [4.005, 4.018, 17.774], [8.013, 4.018, 17.774], [1.996, 6.021, 17.768], [6.009, 6.021, 17.766], [4.005, -0.001, 17.774], [8.013, -0.001, 17.774], [1.996, 2.009, 17.776], [6.009, 2.009, 17.776], [1.996, 8.026, 19.696], [6.009, 8.026, 19.697], [8.016, 2.008, 19.686], [4.003, 2.008, 19.687], [1.996, 4.017, 19.696], [6.009, 4.017, 19.697], [8.017, 6.022, 19.702], [4.002, 6.022, 19.702]]}}, {"contact_face": "(110)", "contact_strains_percent": [4.6, 0.1], "area_angstrom2": 96.6, "formula": "Al65Ge102Ta20", "electron_barrier_eV": 0.7, "hole_barrier_eV": -0.04, "interface_energy_J_per_m2": 1.38, "rough_electron_barriers_at_the_semiconductors_upper_and_lower_faces_from_the_field_in_its_middle_eV": [0.77, 0.62], "k_mesh": [6, 2, 1], "largest_force_eV_per_angstrom": 0.104, "relaxation_settled": true, "thickest_mixed_layer_angstrom": 1.4, "contact_atoms": 85, "contact_atoms_over_3.6_angstrom_from_the_semiconductors": 51, "structure_from_the_learned_potential": {"lattice_angstrom": [[4.013, 4.013, 0.0], [-12.04, 12.04, 0.0], [-1.971, -2.055, 38.606]], "species": ["Al", "Al", "Al", "Al", "Al", "Al", "Al", "Al", "Ta", "Ta", "Al", "Al", "Ta", "Al", "Al", "Ta", "Ge", "Ge", "Al", "Al", "Al", "Al", "Al", "Al", "Ge", "Al", "Ge", "Ge", "Ge", "Ge", "Ge", "Ge", "Ge", "Ge", "Ge", "Ge", "Ge", "Ge", "Ge", "Ge", "Ge", "Ge", "Ge", "Ge", "Ge", "Ge", "Ge", "Ge", "Ge", "Ge", "Ge", "Ge", "Ge", "Ge", "Ge", "Ge", "Ge", "Ge", "Ge", "Ge", "Ge", "Ge", "Ge", "Ge", "Ge", "Ge", "Ge", "Ge", "Ge", "Ge", "Ge", "Ge", "Ge", "Ge", "Ge", "Ge", "Ge", "Ge", "Ge", "Ge", "Ge", "Ge", "Ge", "Ge", "Ge", "Ge", "Ge", "Ge", "Ge", "Ge", "Ge", "Ge", "Ge", "Ge", "Ge", "Ge", "Ge", "Ge", "Ge", "Ge", "Ge", "Ge", "Ge", "Ge", "Ge", "Ge", "Ge", "Ge", "Ge", "Ge", "Ge", "Ge", "Ge", "Ge", "Ge", "Ge", "Ge", "Ge", "Ge", "Ge", "Al", "Ge", "Ge", "Al", "Al", "Ge", "Al", "Al", "Al", "Ge", "Ge", "Al", "Ta", "Al", "Al", "Ta", "Al", "Ta", "Ta", "Al", "Al", "Al", "Al", "Al", "Al", "Al", "Al", "Al", "Al", "Al", "Al", "Ta", "Ta", "Ta", "Ta", "Al", "Al", "Al", "Al", "Al", "Al", "Al", "Al", "Al", "Al", "Al", "Al", "Ta", "Ta", "Ta", "Ta", "Al", "Al", "Al", "Al", "Al", "Al", "Al", "Al", "Al", "Al", "Al", "Al", "Ta", "Ta", "Ta", "Ta"], "cartesian_positions_angstrom": [[1.378, 6.523, -15.335], [-7.677, 15.535, -15.335], [-9.681, 13.555, -15.343], [-3.666, 7.541, -15.265], [-0.632, 4.53, -15.302], [-6.698, 10.521, -15.262], [-1.649, 9.547, -15.231], [-4.687, 12.548, -15.228], [-0.124, 2.012, -14.005], [-7.235, 13.029, -13.923], [1.874, 4.009, -13.894], [-4.211, 10.038, -13.82], [-1.12, 7.056, -13.87], [-3.083, 4.968, -13.807], [-9.238, 11.064, -13.824], [-6.194, 8.031, -13.847], [-7.674, 15.718, -12.711], [-3.595, 7.345, -12.674], [1.47, 6.488, -12.702], [-0.598, 4.484, -12.667], [-9.762, 13.538, -12.692], [-6.785, 10.601, -12.579], [-1.491, 9.469, -12.518], [-4.865, 12.732, -12.529], [-3.365, 10.982, -11.451], [-5.037, 8.92, -11.382], [-0.16, 2.4, -11.306], [-7.501, 13.755, -11.279], [-0.733, 6.554, -11.218], [-9.909, 13.976, -10.103], [1.661, 6.131, -10.038], [-5.265, 5.866, -9.955], [-6.749, 10.189, -9.92], [-9.359, 9.949, -9.911], [-2.637, 6.037, -9.705], [-5.947, 8.016, -8.707], [1.99, 4.016, -8.714], [-9.936, 12.011, -8.594], [-5.967, 12.046, -8.482], [-2.1, 4.002, -8.458], [-2.038, 8.059, -8.419], [4.02, 4.026, -7.228], [0.015, 3.969, -7.176], [-7.942, 7.955, -7.141], [-4.063, 8.136, -7.079], [-7.991, 12.122, -7.074], [-0.038, 7.966, -6.998], [-8.009, 10.028, -5.726], [-8.03, 14.117, -5.684], [-4.024, 6.051, -5.692], [-4.011, 10.065, -5.628], [0.007, 1.982, -5.719], [-0.0, 5.942, -5.663], [-2.007, 10.033, -4.257], [-6.02, 10.033, -4.257], [2.007, 6.02, -4.257], [-2.007, 6.02, -4.257], [-6.02, 14.047, -4.257], [2.007, 2.007, -4.257], [-6.02, 8.027, -2.838], [-6.02, 12.04, -2.838], [-2.007, 4.013, -2.838], [-2.007, 8.027, -2.838], [-10.033, 12.04, -2.838], [2.007, 4.013, -2.838], [0.0, 8.027, -1.419], [-4.013, 8.027, -1.419], [4.013, 4.013, -1.419], [0.0, 4.013, -1.419], [-4.013, 12.04, -1.419], [-8.027, 12.04, -1.419], [-4.013, 6.02, 0.0], [-4.013, 10.033, 0.0], [0.0, 2.007, 0.0], [0.0, 6.02, 0.0], [-8.027, 10.033, 0.0], [-8.027, 14.047, 0.0], [2.007, 6.02, 1.419], [-2.007, 6.02, 1.419], [-6.02, 14.047, 1.419], [2.007, 2.007, 1.419], [-2.007, 10.033, 1.419], [-6.02, 10.033, 1.419], [-2.007, 4.013, 2.838], [-2.007, 8.027, 2.838], [-10.033, 12.04, 2.838], [2.007, 4.013, 2.838], [-6.02, 8.027, 2.838], [-6.02, 12.04, 2.838], [4.013, 4.013, 4.257], [0.0, 4.013, 4.257], [-4.013, 12.04, 4.257], [-8.027, 12.04, 4.257], [0.0, 8.027, 4.257], [-4.013, 8.027, 4.257], [0.011, 2.008, 5.629], [0.019, 6.003, 5.704], [-7.968, 10.033, 5.672], [-8.058, 14.057, 5.717], [-4.087, 6.021, 5.673], [-4.023, 10.036, 5.719], [-2.073, 5.97, 7.03], [-9.978, 10.067, 7.041], [2.102, 5.938, 7.092], [1.908, 2.06, 7.144], [-6.01, 10.03, 7.193], [-2.041, 10.034, 7.195], [-1.993, 3.948, 8.432], [-1.99, 7.921, 8.506], [-6.049, 12.13, 8.523], [-10.088, 12.051, 8.497], [-6.039, 8.031, 8.702], [2.017, 4.026, 8.698], [-8.104, 12.737, 9.79], [0.05, 7.367, 9.796], [-0.126, 4.652, 9.919], [-3.927, 7.782, 10.042], [-8.137, 8.298, 10.048], [-7.962, 15.332, 10.008], [-3.558, 5.372, 11.211], [-8.363, 10.724, 11.239], [-3.723, 10.029, 11.284], [0.849, 2.763, 11.473], [-9.472, 13.286, 12.475], [-0.664, 4.588, 12.491], [-7.673, 15.45, 12.569], [-4.604, 12.477, 12.658], [-1.626, 9.544, 12.639], [-3.621, 7.593, 12.686], [1.338, 6.482, 12.638], [-6.416, 10.47, 12.682], [-0.193, 1.883, 13.729], [1.834, 3.902, 13.818], [-7.106, 12.934, 13.776], [-1.107, 7.036, 13.785], [-3.076, 5.005, 13.859], [-6.1, 8.005, 13.866], [-9.176, 10.949, 13.898], [-4.09, 10.037, 13.984], [-9.662, 13.469, 15.183], [-0.616, 4.469, 15.204], [-1.587, 9.502, 15.275], [-7.664, 15.479, 15.252], [-4.611, 12.508, 15.314], [1.388, 6.466, 15.246], [-3.609, 7.498, 15.315], [-6.629, 10.493, 15.301], [-4.105, 9.994, 16.656], [-9.148, 10.988, 16.582], [1.892, 3.957, 16.527], [-3.099, 4.961, 16.58], [-7.143, 12.993, 16.571], [-0.114, 1.953, 16.523], [-1.108, 6.984, 16.582], [-6.119, 7.995, 16.626], [-4.624, 12.503, 17.979], [-9.647, 13.499, 17.891], [1.398, 6.475, 17.924], [-3.616, 7.482, 17.984], [-6.634, 10.492, 17.981], [-7.644, 15.506, 17.919], [-0.61, 4.469, 17.908], [-1.604, 9.49, 17.967], [-6.123, 7.98, 19.331], [-7.133, 12.993, 19.282], [-0.107, 1.955, 19.241], [-1.106, 6.975, 19.296], [-9.143, 10.99, 19.286], [1.892, 3.968, 19.239], [-3.117, 4.975, 19.295], [-4.121, 9.992, 19.339], [-6.633, 10.491, 20.673], [-7.636, 15.506, 20.594], [-0.613, 4.471, 20.598], [-1.615, 9.492, 20.656], [-4.628, 12.492, 20.662], [-9.645, 13.496, 20.588], [1.397, 6.483, 20.616], [-3.622, 7.485, 20.678], [-4.128, 9.984, 22.046], [-9.137, 10.973, 21.984], [1.908, 3.962, 21.925], [-3.115, 4.98, 22.01], [-7.146, 12.994, 21.99], [-0.105, 1.966, 21.954], [-1.112, 6.99, 22.015], [-6.134, 7.984, 22.043]]}, "structure_relaxed_in_r2scan": {"lattice_angstrom": [[4.013, 4.013, 0.0], [-12.04, 12.04, 0.0], [-1.927, -2.072, 38.626]], "species": ["Al", "Al", "Al", "Al", "Al", "Al", "Al", "Al", "Ta", "Ta", "Al", "Al", "Ta", "Al", "Al", "Ta", "Ge", "Ge", "Al", "Al", "Al", "Al", "Al", "Al", "Ge", "Al", "Ge", "Ge", "Ge", "Ge", "Ge", "Ge", "Ge", "Ge", "Ge", "Ge", "Ge", "Ge", "Ge", "Ge", "Ge", "Ge", "Ge", "Ge", "Ge", "Ge", "Ge", "Ge", "Ge", "Ge", "Ge", "Ge", "Ge", "Ge", "Ge", "Ge", "Ge", "Ge", "Ge", "Ge", "Ge", "Ge", "Ge", "Ge", "Ge", "Ge", "Ge", "Ge", "Ge", "Ge", "Ge", "Ge", "Ge", "Ge", "Ge", "Ge", "Ge", "Ge", "Ge", "Ge", "Ge", "Ge", "Ge", "Ge", "Ge", "Ge", "Ge", "Ge", "Ge", "Ge", "Ge", "Ge", "Ge", "Ge", "Ge", "Ge", "Ge", "Ge", "Ge", "Ge", "Ge", "Ge", "Ge", "Ge", "Ge", "Ge", "Ge", "Ge", "Ge", "Ge", "Ge", "Ge", "Ge", "Ge", "Ge", "Ge", "Ge", "Ge", "Ge", "Ge", "Al", "Ge", "Ge", "Al", "Al", "Ge", "Al", "Al", "Al", "Ge", "Ge", "Al", "Ta", "Al", "Al", "Ta", "Al", "Ta", "Ta", "Al", "Al", "Al", "Al", "Al", "Al", "Al", "Al", "Al", "Al", "Al", "Al", "Ta", "Ta", "Ta", "Ta", "Al", "Al", "Al", "Al", "Al", "Al", "Al", "Al", "Al", "Al", "Al", "Al", "Ta", "Ta", "Ta", "Ta", "Al", "Al", "Al", "Al", "Al", "Al", "Al", "Al", "Al", "Al", "Al", "Al", "Ta", "Ta", "Ta", "Ta"], "cartesian_positions_angstrom": [[1.342, 6.536, -15.35], [-7.71, 15.548, -15.355], [-9.719, 13.566, -15.356], [-3.698, 7.565, -15.256], [-0.663, 4.541, -15.332], [-6.744, 10.544, -15.286], [-1.685, 9.572, -15.227], [-4.718, 12.571, -15.259], [-0.182, 2.019, -14.021], [-7.276, 13.034, -13.957], [1.843, 4.005, -13.877], [-4.253, 10.108, -13.826], [-1.149, 7.053, -13.858], [-3.107, 4.945, -13.802], [-9.29, 11.081, -13.839], [-6.218, 8.076, -13.886], [-7.677, 15.705, -12.716], [-3.616, 7.343, -12.635], [1.422, 6.465, -12.706], [-0.622, 4.476, -12.707], [-9.794, 13.535, -12.69], [-6.825, 10.626, -12.599], [-1.526, 9.483, -12.459], [-4.928, 12.769, -12.535], [-3.398, 11.032, -11.496], [-5.089, 9.003, -11.467], [-0.229, 2.397, -11.308], [-7.525, 13.75, -11.255], [-0.78, 6.492, -11.162], [-9.957, 13.983, -10.102], [1.629, 6.127, -10.005], [-5.155, 5.878, -9.909], [-6.724, 10.132, -9.864], [-9.292, 9.93, -9.928], [-2.626, 6.025, -9.571], [-5.929, 7.987, -8.63], [1.992, 4.007, -8.681], [-9.92, 11.997, -8.604], [-5.947, 12.038, -8.496], [-2.082, 3.972, -8.402], [-1.993, 8.084, -8.383], [4.038, 4.016, -7.222], [0.033, 3.955, -7.144], [-7.951, 7.943, -7.12], [-4.027, 8.128, -7.044], [-7.981, 12.115, -7.087], [-0.017, 7.965, -6.957], [-8.0, 10.033, -5.732], [-8.028, 14.102, -5.688], [-4.018, 6.045, -5.675], [-4.01, 10.061, -5.608], [0.012, 1.969, -5.711], [-0.003, 5.936, -5.649], [-2.007, 10.033, -4.257], [-6.02, 10.033, -4.257], [2.007, 6.02, -4.257], [-2.007, 6.02, -4.257], [-6.02, 14.047, -4.257], [2.007, 2.007, -4.257], [-6.02, 8.027, -2.838], [-6.02, 12.04, -2.838], [-2.007, 4.013, -2.838], [-2.007, 8.027, -2.838], [-10.033, 12.04, -2.838], [2.007, 4.013, -2.838], [0.0, 8.027, -1.419], [-4.013, 8.027, -1.419], [4.013, 4.013, -1.419], [0.0, 4.013, -1.419], [-4.013, 12.04, -1.419], [-8.027, 12.04, -1.419], [-4.013, 6.02, 0.0], [-4.013, 10.033, 0.0], [0.0, 2.007, 0.0], [0.0, 6.02, 0.0], [-8.027, 10.033, 0.0], [-8.027, 14.047, 0.0], [2.007, 6.02, 1.419], [-2.007, 6.02, 1.419], [-6.02, 14.047, 1.419], [2.007, 2.007, 1.419], [-2.007, 10.033, 1.419], [-6.02, 10.033, 1.419], [-2.007, 4.013, 2.838], [-2.007, 8.027, 2.838], [-10.033, 12.04, 2.838], [2.007, 4.013, 2.838], [-6.02, 8.027, 2.838], [-6.02, 12.04, 2.838], [4.013, 4.013, 4.257], [0.0, 4.013, 4.257], [-4.013, 12.04, 4.257], [-8.027, 12.04, 4.257], [0.0, 8.027, 4.257], [-4.013, 8.027, 4.257], [0.007, 2.007, 5.617], [0.016, 6.002, 5.696], [-7.97, 10.035, 5.666], [-8.059, 14.056, 5.717], [-4.091, 6.017, 5.664], [-4.018, 10.038, 5.709], [-2.077, 5.981, 7.001], [-9.981, 10.064, 7.027], [2.099, 5.95, 7.08], [1.899, 2.051, 7.129], [-6.0, 10.035, 7.17], [-2.042, 10.045, 7.184], [-1.999, 3.97, 8.41], [-2.013, 7.922, 8.472], [-6.031, 12.13, 8.495], [-10.07, 12.045, 8.48], [-6.031, 8.045, 8.673], [2.004, 4.017, 8.674], [-8.077, 12.741, 9.757], [0.028, 7.332, 9.716], [-0.139, 4.736, 9.864], [-3.927, 7.807, 10.037], [-8.126, 8.357, 10.033], [-7.961, 15.31, 9.957], [-3.583, 5.328, 11.166], [-8.376, 10.796, 11.255], [-3.748, 10.062, 11.268], [0.726, 2.664, 11.427], [-9.506, 13.338, 12.548], [-0.622, 4.597, 12.466], [-7.673, 15.523, 12.52], [-4.591, 12.482, 12.634], [-1.635, 9.534, 12.657], [-3.626, 7.585, 12.678], [1.369, 6.469, 12.599], [-6.398, 10.459, 12.64], [-0.176, 1.903, 13.772], [1.869, 3.887, 13.843], [-7.087, 12.888, 13.757], [-1.122, 7.049, 13.766], [-3.07, 5.003, 13.852], [-6.102, 8.005, 13.84], [-9.192, 10.949, 13.91], [-4.071, 10.007, 13.998], [-9.666, 13.47, 15.215], [-0.589, 4.482, 15.208], [-1.582, 9.508, 15.294], [-7.662, 15.454, 15.236], [-4.6, 12.501, 15.302], [1.397, 6.47, 15.232], [-3.598, 7.501, 15.316], [-6.635, 10.483, 15.29], [-4.107, 9.997, 16.654], [-9.144, 10.981, 16.587], [1.907, 3.957, 16.54], [-3.101, 4.975, 16.581], [-7.138, 12.99, 16.583], [-0.111, 1.958, 16.546], [-1.092, 6.978, 16.592], [-6.112, 7.989, 16.635], [-4.622, 12.498, 17.97], [-9.642, 13.491, 17.903], [1.407, 6.476, 17.92], [-3.608, 7.482, 17.984], [-6.63, 10.488, 17.972], [-7.638, 15.499, 17.912], [-0.6, 4.47, 17.912], [-1.596, 9.492, 17.975], [-6.121, 7.983, 19.332], [-7.128, 12.988, 19.281], [-0.104, 1.957, 19.254], [-1.109, 6.984, 19.301], [-9.14, 10.989, 19.288], [1.898, 3.968, 19.253], [-3.111, 4.973, 19.302], [-4.114, 9.987, 19.336], [-6.629, 10.483, 20.673], [-7.628, 15.502, 20.602], [-0.609, 4.475, 20.612], [-1.611, 9.496, 20.673], [-4.622, 12.487, 20.66], [-9.639, 13.492, 20.596], [1.402, 6.487, 20.618], [-3.621, 7.487, 20.687], [-4.121, 9.981, 22.046], [-9.136, 10.977, 21.973], [1.913, 3.966, 21.937], [-3.118, 4.985, 22.026], [-7.137, 12.991, 21.98], [-0.097, 1.964, 21.955], [-1.112, 6.987, 22.023], [-6.129, 7.976, 22.044]]}}, {"contact_face": "(110)", "contact_strains_percent": [-1.4, -5.6], "area_angstrom2": 64.4, "formula": "Al40Ge67Ta12", "electron_barrier_eV": 0.66, "hole_barrier_eV": -0.0, "interface_energy_J_per_m2": 1.29, "k_mesh": [4, 4, 1], "largest_force_eV_per_angstrom": 0.045, "relaxation_settled": true, "thickest_mixed_layer_angstrom": 0.3, "contact_atoms": 52, "contact_atoms_over_3.6_angstrom_from_the_semiconductors": 33, "structure_from_the_learned_potential": {"lattice_angstrom": [[-8.027, 0.0, 0.0], [-4.013, -8.027, 0.0], [4.004, 1.955, 36.941]], "species": ["Al", "Al", "Al", "Al", "Al", "Al", "Ta", "Ta", "Ta", "Al", "Al", "Al", "Ge", "Ge", "Al", "Al", "Al", "Al", "Ge", "Ge", "Ge", "Ge", "Ge", "Ge", "Ge", "Ge", "Ge", "Ge", "Ge", "Ge", "Ge", "Ge", "Ge", "Ge", "Ge", "Ge", "Ge", "Ge", "Ge", "Ge", "Ge", "Ge", "Ge", "Ge", "Ge", "Ge", "Ge", "Ge", "Ge", "Ge", "Ge", "Ge", "Ge", "Ge", "Ge", "Ge", "Ge", "Ge", "Ge", "Ge", "Ge", "Ge", "Ge", "Ge", "Ge", "Ge", "Ge", "Ge", "Ge", "Ge", "Ge", "Ge", "Ge", "Ge", "Ge", "Ge", "Ge", "Ge", "Ge", "Ge", "Ge", "Ge", "Ge", "Al", "Al", "Al", "Al", "Al", "Al", "Al", "Al", "Ta", "Ta", "Ta", "Al", "Al", "Al", "Al", "Al", "Al", "Al", "Ta", "Ta", "Ta", "Al", "Al", "Al", "Al", "Al", "Al", "Al", "Al", "Al", "Ta", "Ta", "Ta", "Al", "Al", "Al"], "cartesian_positions_angstrom": [[-10.04, -5.978, -13.661], [-2.013, -0.635, -13.588], [-6.026, -5.977, -13.585], [-6.028, -3.3, -13.547], [-6.03, -0.629, -13.543], [-2.008, -3.3, -13.541], [-4.004, -4.665, -12.247], [-8.03, -7.299, -12.235], [-8.047, -1.953, -12.182], [-4.043, -7.334, -12.082], [-8.0, -4.617, -12.071], [-4.04, -1.971, -12.014], [-10.038, -5.985, -11.047], [-2.033, -0.64, -10.803], [-6.006, -5.968, -10.807], [-6.022, -3.296, -10.735], [-6.045, -0.615, -10.736], [-2.021, -3.321, -10.724], [-5.976, -7.423, -8.516], [-10.055, -7.36, -8.522], [-9.993, -4.608, -8.507], [-6.047, -4.555, -8.499], [-8.03, -7.917, -7.181], [-4.0, -4.113, -7.159], [-3.99, -7.92, -7.114], [-8.031, -4.112, -7.089], [-4.019, -6.004, -5.611], [-8.018, -6.039, -5.61], [-8.025, -1.998, -5.752], [-4.012, -1.999, -5.792], [-6.02, -2.007, -4.257], [-2.007, -2.007, -4.257], [-6.02, -6.02, -4.257], [-10.033, -6.02, -4.257], [-6.02, 0.0, -2.838], [-2.007, 0.0, -2.838], [-6.02, -4.013, -2.838], [-10.033, -4.013, -2.838], [-4.013, -4.013, -1.419], [-8.027, -4.013, -1.419], [0.0, 0.0, -1.419], [-4.013, 0.0, -1.419], [-4.013, -2.007, 0.0], [-8.027, -2.007, 0.0], [-4.013, -6.02, 0.0], [-8.027, -6.02, 0.0], [-10.033, -6.02, 1.419], [-6.02, -6.02, 1.419], [-6.02, -2.007, 1.419], [-2.007, -2.007, 1.419], [-10.033, -4.013, 2.838], [-6.02, -4.013, 2.838], [-6.02, 0.0, 2.838], [-2.007, 0.0, 2.838], [-8.027, -8.027, 4.257], [-4.013, -8.027, 4.257], [-4.013, -4.013, 4.257], [-8.027, -4.013, 4.257], [-8.031, -6.038, 5.684], [-4.017, -6.041, 5.682], [-4.017, -1.989, 5.685], [-8.03, -1.986, 5.682], [-6.027, -1.965, 7.11], [-2.009, -1.965, 7.11], [-10.041, -6.068, 7.11], [-6.023, -6.068, 7.11], [-10.041, -4.017, 8.43], [-6.028, -4.017, 8.43], [-2.023, -0.004, 8.643], [-6.018, -0.004, 8.643], [-8.035, -4.065, 9.809], [-4.022, -3.974, 9.807], [-8.035, -0.005, 10.106], [-4.021, -0.006, 10.153], [-8.039, -2.176, 11.344], [-4.023, -5.863, 11.343], [-8.036, -5.888, 11.469], [-4.024, -2.152, 11.466], [-6.091, -2.666, 12.771], [-1.961, -2.666, 12.772], [-10.104, -5.375, 12.772], [-5.969, -5.376, 12.773], [-4.03, 0.009, 14.084], [-6.106, -1.349, 15.04], [-5.959, -6.695, 15.04], [-1.952, -1.348, 15.042], [-10.124, -6.694, 15.042], [-2.026, -4.022, 15.102], [-6.032, -4.021, 15.102], [-4.028, -5.345, 16.405], [-8.041, -2.701, 16.401], [-0.017, -0.009, 16.52], [-4.029, -2.678, 16.545], [-8.043, -5.37, 16.539], [-4.022, -0.012, 16.581], [-10.058, -6.698, 17.867], [-2.009, -1.35, 17.871], [-6.025, -6.699, 17.873], [-6.047, -1.352, 17.872], [-6.035, -4.023, 17.873], [-2.022, -4.025, 17.88], [-4.029, -0.013, 19.284], [-4.03, -5.363, 19.25], [-8.043, -2.687, 19.252], [-8.037, -0.012, 19.257], [-8.038, -5.365, 19.249], [-4.021, -2.686, 19.252], [-6.037, -1.348, 20.635], [-6.033, -6.704, 20.634], [-2.022, -4.026, 20.623], [-10.052, -6.705, 20.623], [-6.036, -4.026, 20.601], [-2.02, -1.348, 20.634], [-4.027, -2.685, 22.005], [-0.016, -0.012, 22.024], [-8.045, -5.365, 22.002], [-8.04, -2.686, 21.996], [-4.02, -0.014, 22.022], [-4.023, -5.366, 21.996]]}, "structure_relaxed_in_r2scan": {"lattice_angstrom": [[-8.027, 0.0, 0.0], [-4.013, -8.027, 0.0], [4.0, 1.952, 36.94]], "species": ["Al", "Al", "Al", "Al", "Al", "Al", "Ta", "Ta", "Ta", "Al", "Al", "Al", "Ge", "Ge", "Al", "Al", "Al", "Al", "Ge", "Ge", "Ge", "Ge", "Ge", "Ge", "Ge", "Ge", "Ge", "Ge", "Ge", "Ge", "Ge", "Ge", "Ge", "Ge", "Ge", "Ge", "Ge", "Ge", "Ge", "Ge", "Ge", "Ge", "Ge", "Ge", "Ge", "Ge", "Ge", "Ge", "Ge", "Ge", "Ge", "Ge", "Ge", "Ge", "Ge", "Ge", "Ge", "Ge", "Ge", "Ge", "Ge", "Ge", "Ge", "Ge", "Ge", "Ge", "Ge", "Ge", "Ge", "Ge", "Ge", "Ge", "Ge", "Ge", "Ge", "Ge", "Ge", "Ge", "Ge", "Ge", "Ge", "Ge", "Ge", "Al", "Al", "Al", "Al", "Al", "Al", "Al", "Al", "Ta", "Ta", "Ta", "Al", "Al", "Al", "Al", "Al", "Al", "Al", "Ta", "Ta", "Ta", "Al", "Al", "Al", "Al", "Al", "Al", "Al", "Al", "Al", "Ta", "Ta", "Ta", "Al", "Al", "Al"], "cartesian_positions_angstrom": [[-10.036, -5.973, -13.674], [-2.008, -0.638, -13.587], [-6.02, -5.97, -13.591], [-6.02, -3.286, -13.539], [-6.032, -0.63, -13.535], [-2.005, -3.29, -13.536], [-3.996, -4.663, -12.238], [-8.025, -7.291, -12.233], [-8.041, -1.954, -12.176], [-4.046, -7.326, -12.088], [-7.988, -4.616, -12.092], [-4.037, -1.966, -11.982], [-10.023, -5.993, -11.066], [-2.032, -0.595, -10.814], [-5.993, -5.968, -10.824], [-6.03, -3.303, -10.753], [-6.069, -0.599, -10.739], [-1.986, -3.328, -10.732], [-5.972, -7.425, -8.489], [-10.068, -7.362, -8.495], [-9.991, -4.608, -8.492], [-6.068, -4.579, -8.494], [-8.032, -7.917, -7.177], [-4.012, -4.126, -7.167], [-3.992, -7.941, -7.094], [-8.037, -4.101, -7.078], [-4.02, -6.012, -5.612], [-8.019, -6.035, -5.611], [-8.025, -2.005, -5.732], [-4.016, -2.007, -5.789], [-6.02, -2.007, -4.257], [-2.007, -2.007, -4.257], [-6.02, -6.02, -4.257], [-10.033, -6.02, -4.257], [-6.02, 0.0, -2.838], [-2.007, 0.0, -2.838], [-6.02, -4.013, -2.838], [-10.033, -4.013, -2.838], [-4.013, -4.013, -1.419], [-8.027, -4.013, -1.419], [0.0, 0.0, -1.419], [-4.013, 0.0, -1.419], [-4.013, -2.007, 0.0], [-8.027, -2.007, 0.0], [-4.013, -6.02, 0.0], [-8.027, -6.02, 0.0], [-10.033, -6.02, 1.419], [-6.02, -6.02, 1.419], [-6.02, -2.007, 1.419], [-2.007, -2.007, 1.419], [-10.033, -4.013, 2.838], [-6.02, -4.013, 2.838], [-6.02, 0.0, 2.838], [-2.007, 0.0, 2.838], [-8.027, -8.027, 4.257], [-4.013, -8.027, 4.257], [-4.013, -4.013, 4.257], [-8.027, -4.013, 4.257], [-8.028, -6.038, 5.684], [-4.015, -6.044, 5.684], [-4.019, -1.99, 5.683], [-8.033, -1.984, 5.683], [-6.027, -1.964, 7.11], [-2.014, -1.966, 7.111], [-10.035, -6.066, 7.112], [-6.022, -6.067, 7.111], [-10.041, -4.016, 8.434], [-6.028, -4.016, 8.431], [-2.028, -0.003, 8.638], [-6.013, -0.003, 8.638], [-8.034, -4.04, 9.809], [-4.023, -3.993, 9.809], [-8.034, -0.004, 10.081], [-4.021, -0.004, 10.153], [-8.035, -2.15, 11.34], [-4.025, -5.885, 11.338], [-8.035, -5.872, 11.459], [-4.025, -2.163, 11.461], [-6.087, -2.679, 12.761], [-1.958, -2.684, 12.755], [-10.103, -5.356, 12.754], [-5.975, -5.361, 12.76], [-4.029, -0.01, 14.088], [-6.128, -1.344, 15.047], [-5.943, -6.7, 15.045], [-1.926, -1.343, 15.04], [-10.141, -6.701, 15.04], [-2.022, -4.022, 15.106], [-6.035, -4.022, 15.113], [-4.031, -5.344, 16.406], [-8.039, -2.7, 16.407], [-0.015, -0.009, 16.526], [-4.03, -2.677, 16.512], [-8.04, -5.367, 16.513], [-4.026, -0.009, 16.589], [-10.057, -6.697, 17.85], [-2.013, -1.348, 17.853], [-6.025, -6.7, 17.857], [-6.044, -1.345, 17.858], [-6.034, -4.022, 17.87], [-2.022, -4.022, 17.878], [-4.028, -0.01, 19.286], [-4.028, -5.369, 19.244], [-8.043, -2.677, 19.246], [-8.041, -0.01, 19.257], [-8.041, -5.359, 19.231], [-4.025, -2.686, 19.233], [-6.034, -1.342, 20.636], [-6.034, -6.702, 20.634], [-2.023, -4.023, 20.616], [-10.047, -6.705, 20.621], [-6.035, -4.022, 20.592], [-2.022, -1.341, 20.632], [-4.025, -2.681, 21.998], [-0.016, -0.007, 22.025], [-8.046, -5.366, 21.996], [-8.045, -2.68, 21.998], [-4.021, -0.011, 22.018], [-4.024, -5.362, 21.998]]}}], "notes_on_the_results": {"notes": ["at hole barriers under 0.02 eV the Fermi level is inside r²SCAN's own valence band, whose holes may hold the barrier up", "the search could add or remove atoms at the chemical potentials given, as if from a reservoir, and the interface energy includes what that gained; had the two crystals been their only source, with pure elements left over, the same cells would give 1.29 J/m², or less if those elements reacted in turn"]}, "run_times": ["structure search with the learned potential PET-MAD, 6 runs (116 to 187 atoms): 343 to 618 s each on 16 vCPUs (AMD EPYC, Intel Xeon).", "r²SCAN relaxation in our DFT code, 4 runs (116 to 187 atoms): 59 to 210 s each on 16 vCPUs (AMD EPYC).", "r²SCAN single point in our DFT code (116 atoms): 643 s on 16 vCPUs (Intel Xeon).", "r²SCAN single point in our DFT code, 2 runs (119 to 121 atoms): 117 to 209 s each on 16 vCPUs (AMD EPYC).", "r²SCAN single point in our DFT code (187 atoms): 137 s on 60 vCPUs (AMD EPYC)."]}